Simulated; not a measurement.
{"formula": "C16H12", "space_group": "P2_1/c", "property": "relaxed structure and formation energy", "method": {"name": "r²SCAN+rVV10", "program": "dft", "known_error": "On molecular and organic crystals with hydrogen in our tests, none with a Hubbard U, it put 14 formation energies 0.1 eV per atom below their measured enthalpies, and made volumes 5% too small, on average. Its competing phases and elements may have used any of our builds. Put on one zero, their energies agreed within 0.13 meV per atom in nine of ten, but about one magnetic run in fifty ended in another state."}, "notes": ["A learned potential took the relaxation's first steps, and DFT finished it. No distortion of lower symmetry was looked for, except any that an order of spins or orbitals brings, so the crystal may be unstable against one.", "The hull is built from a list of measured and predicted phases of these elements, in the same method. Most of those were relaxed by a learned potential and then loosely by DFT, which in a few left the potential's cell as it was.", "The formation energy leaves out zero-point energy, which matters with so much hydrogen.", "The cohesive energy is relative to free atoms, and not to free molecules.", "An organic compound can lie far above the hull and still keep, since its bonds change only over high barriers.", "The groups are judged by their atoms' distances, and leave out bonds to metals.", "A label such as C1 counts that element's sites, in the structure's order.", "The formation energy is relative to graphite and H₂ molecules.", "Our list of phases has no other structure of this formula, so none was compared.", "In a crystal of molecules, the gap in r²SCAN+rVV10 was typically 35 to 45% narrower than by G₀W₀ in our tests."], "values": {"formation_energy_eV_per_atom": 0.114, "energy_above_hull_meV_per_atom": 252, "cohesive_energy_eV_per_atom": 5.29, "band_gap_eV": 2.78, "gap_is_direct": false, "least_direct_gap_eV": 2.88, "density_g_per_cm3": 1.3, "volume_Å3_per_atom": 9.32, "magnetic_order": "none", "covalent_groups_of_non_metals_per_formula_unit": {"C16H12": 1}, "dimensions_of_bonding": 0, "is_polar": false, "nearest_neighbours_Å": {"C–H": 1.08, "C–C": 1.34}, "neighbours": {"C1 and C4": "3 C at 1.34 to 1.54 Å", "C2": "2 H at 1.09 Å (108° apart) and 2 C at 1.52 and 1.54 Å (C–C–C 85°)", "C3": "3 C (1 at 1.39, 1 at 1.40 and 1 at 1.47 Å)", "C5, C6, C7 and C8": "1 H at 1.08 to 1.09 Å and 2 C at 1.38 to 1.40 Å (C–C–C 116 to 122°)", "H1, H2, H3, H4, H5 and H6": "1 C at 1.08 to 1.09 Å"}, "lowest_mixture_of_other_formulas": [{"formula": "CH4", "space_group": "I-43m", "share_of_atoms": 0.536, "formation_energy_eV_per_atom": -0.258, "structure_is_from": "the Materials Project"}, {"formula": "C", "share_of_atoms": 0.464}], "energy_above_that_mixture_meV_per_atom": 252}, "measured": ["Measured at an unlisted temperature: a = 12.259 Å, b = 5.283 Å, c = 8.856 Å and β = 101.07° (J. Chem. Soc., Perkin Trans. 2, 2002; COD 7204425). The relaxed volume is 7.3% smaller. In the measured cell, the relaxed fractional coordinates put every atom but H within 0.10 Å of its measured place, and every H within 0.22 Å. A measured place of H is often rough, above all where it was found with X-rays, which hardly see H and put it too near the atom that it is bonded to.", "Measured: volume 10.05 Å³/atom (293 K, diffraction)."], "structure": {"cell": {"a": 12.077, "b": 5.077, "c": 8.672, "beta": 101.07}, "sites": [["C", "4e", 0.0506, 0.0414, 0.0371], ["C", "4e", 0.0902, 0.2615, 0.1576], ["C", "4e", 0.1682, 0.536, 0.5426], ["C", "4e", 0.2082, 0.1604, 0.153], ["C", "4e", 0.2399, 0.7104, 0.4868], ["C", "4e", 0.3212, 0.193, 0.2146], ["C", "4e", 0.3548, 0.6773, 0.5482], ["C", "4e", 0.3944, 0.0185, 0.1586], ["H", "4e", 0.0623, 0.241, 0.2696], ["H", "4e", 0.0725, 0.037, 0.615], ["H", "4e", 0.2112, 0.6361, 0.9017], ["H", "4e", 0.3524, 0.1579, 0.8016], ["H", "4e", 0.4152, 0.6924, 0.009], ["H", "4e", 0.4845, 0.0359, 0.2023]], "relaxed_in": "r²SCAN+rVV10", "before_relaxation": {"source": "a measured one from the Crystallography Open Database", "space_group": "P2_1/c", "cell": {"a": 12.259, "b": 5.283, "c": 8.856, "beta": 101.07}, "sites": [["C", "4e", 0.0497, 0.0388, 0.036], ["C", "4e", 0.0902, 0.25, 0.1544], ["C", "4e", 0.1664, 0.5357, 0.5412], ["C", "4e", 0.2061, 0.1507, 0.1484], ["C", "4e", 0.2367, 0.7012, 0.486], ["C", "4e", 0.3178, 0.1821, 0.2067], ["C", "4e", 0.3495, 0.6699, 0.5446], ["C", "4e", 0.3886, 0.0161, 0.1513], ["H", "4e", 0.0668, 0.229, 0.2551], ["H", "4e", 0.0734, 0.066, 0.6127], ["H", "4e", 0.2082, 0.672, 0.9086], ["H", "4e", 0.3471, 0.185, 0.786], ["H", "4e", 0.4013, 0.718, 0.007], ["H", "4e", 0.4704, 0.033, 0.1904]]}}, "notes_on_the_results": {"notes": ["Its volume ends 7% smaller than in the measured structure from which it began. The calculation leaves out thermal and zero-point expansion.", "The strongest bonds, judged by their lengths, form separate C₁₆H₁₂ groups, and the shortest contact between those is H–H at 2.21 Å. Between atoms other than H it is C–C at 3.56 Å.", "No moments survive from a start with parallel spins.", "The band gap is indirect, from Γ to a point near k = (0.49, 0.3, 0.02). The least direct gap lies at the zone-boundary point k = (0.5, 0, 0). Here k is in the reciprocal axes of the conventional cell."]}, "run_times": {"relaxation_and_ground_state": ["The learned potential PET-MAD, first guess at the structure, which DFT may not use (56 atoms): 33 s on 4 vCPUs (AMD EPYC).", "r²SCAN+rVV10 single point (56 atoms, 18 k-points, spin-polarised): 9 s on 16 vCPUs (AMD EPYC).", "r²SCAN+rVV10 relaxation, 2 runs (56 atoms): 14 s (80 k-points, 2 steps) and 29 s (18 k-points, 15 steps) on 16 vCPUs (AMD EPYC).", "r²SCAN+rVV10 single point with band energies, 3 runs (56 atoms, 18 k-points): from 10 s (bands at 37 k-points) to 12 s (bands at 56 k-points) on 16 vCPUs (AMD EPYC), summing to 32 s.", "Together these used 25 vCPU-minutes."]}}